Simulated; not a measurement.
{"formula": "CsTlGeSeS2", "space_group": "C2/m", "property": "band gap", "method": {"name": "HSE06, without phonons or spin–orbit coupling, but for the values that name the coupling", "program": "dft", "known_error": "In our tests on 150 semiconductors to which it gave 1 to 4 eV, HSE06 missed the measured gap by 0.3 eV on average, and was up to about 1 eV too narrow in ionic ones."}, "notes": ["HSE06's band edges were sought on its k-mesh, at points where the ground state's bands lie at or near their edges, and where its own levels pointed to a narrower gap. So a place that symmetry doesn't fix is usually taken from those bands, and is only rough.", "The change that spin–orbit coupling makes to the gap is from HSE06 made self-consistent with it.", "Coordinates of k are in the reciprocal axes of the conventional cell."], "structure": {"cell": {"a": 13.575, "b": 6.908, "c": 9.971, "beta": 127.42}, "sites": [["Cs", "4i", 0.2142, 0, 0.843], ["Tl", "4i", 0.4074, 0, 0.6178], ["Ge", "4i", 0.1185, 0, 0.1889], ["Se", "4i", 0.1172, 0, 0.4189], ["S", "4g", 0, 0.2415, 0], ["S", "4i", 0.3044, 0, 0.2578]], "relaxed_in": "r²SCAN+rVV10", "starting_structure": "a calculated one from the Open Quantum Materials Database"}, "values": {"band_gap_eV": 2.48, "gap_type": "indirect", "valence_top_at": "zone-boundary point k = (0.5, 0.5, 0)", "conduction_bottom_at": "near k = (0.03, 0, 0.3)", "least_direct_gap_eV": 2.84, "least_direct_gap_at": "zone-boundary point k = (0.5, 0.5, 0)", "band_gap_with_spin_orbit_eV": 2.44, "least_direct_gap_with_spin_orbit_eV": 2.76}, "ground_state": {"method": "r²SCAN+rVV10", "program": "dft", "energy_above_hull_meV_per_atom": 0, "band_gap_eV": 1.99, "band_gap_with_spin_orbit_eV": 1.95, "magnetic_order": "none"}, "notes_on_the_results": {"notes": ["The remaining notes are on the crystal's structure and ground state.", "The crystal's relaxation began in space group P-1 with 12 atoms in the primitive cell, and ended within 0.03 Å of the higher symmetry of space group C2/m."]}, "run_times": {"this_property": ["HSE06 single point with band energies (12 atoms, 36 k-points, bands at 11 k-points): 29 s on 32 vCPUs (Intel Xeon).", "HSE06 single point with band energies (12 atoms, 12 k-points, bands at 3 k-points): 27 s on 16 vCPUs (Intel Xeon).", "HSE06+SOC single point with band energies (12 atoms, 12 k-points, bands at 3 k-points): 1.9 min on 16 vCPUs (Intel Xeon).", "Together these used 52 vCPU-minutes."]}}